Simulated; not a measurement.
{"property": "hyperfine couplings of a paramagnetic defect, as ESR and ENDOR would see them", "host": "wurtzite AlN", "formula": "AlN", "defect": "Ca on a site of Al next to an interstitial H", "symbol": "Ca_Al–H_i", "charge": 1, "spin_S": "1/2", "method": "Every coupling is calculated by DFT, and not measured, in the plane-wave PAW program VASP 6.6.1 (a patched build), with the tensors as in Szász, Hornos, Marsman and Gali (Phys. Rev. B 88, 075202). Each is under its method's name: the screened hybrid HSE06; DD-PBE0, an unscreened hybrid with a share of 1/ε∞ = 0.236 of exact exchange (with ε∞ from r²SCAN in our DFT code); the meta-GGA r²SCAN; or the GGA PBEsol. With less exact exchange a trapped carrier tends to spread further. The cell has 160 sites, on r²SCAN's lattice from our DFT code, with the Γ point alone, a cutoff of 400 eV and the PAW files Al_GW, Ca_sv_GW, H and N. The starting structure and the spin came from an earlier search over sites, shapes and spins, in r²SCAN and HSE06 in our DFT code. HSE06 relaxed it at that spin, aiming at forces under 0.05 eV/Å. Each method was then made self-consistent at that one structure and spin, from HSE06's orbitals. To show the one k-point's error, which is probably smaller in the hybrids, PBEsol was also run on a 2×2×2 Monkhorst–Pack mesh. The contact term includes VASP's perturbative term for the core's polarisation at N, which VASP finds with a GGA's potential in every method. It leaves out the frozen core's polarisation at Al and Ca. The calculation is scalar-relativistic, with no spin–orbit coupling, and so has no g shift and no orbital term. It has no vibrations either. Nuclear spins, moments and abundances are from EasySpin's table, after Stone (IAEA INDC(NDS)-0658 and 0650).", "lab_check": "For nuclei other than transition-metal guests' own, the method passed its check against 73 measured couplings of 45 centres: HSE06's median error in a coupling's size was 7%, with 65 within 30%. DD-PBE0's was 7%, r²SCAN's 10% and PBEsol's 19%. HSE06's median error in 16 measured quadrupole couplings' sizes was 8%, and 58 of 71 centres had the point group of their source's model. Signs weren't checked, and many of the measured values were read from abstracts or from others' tables. Another 8 measured centres have no finished calculation.", "known_error": "In tests in HSE06 on a few centres, the largest coupling of the atom with the most spin changed by up to 7% in a cell twice as large (5 centres, in SiC, AlN, Si₃N₄ and HfO₂), by up to 3% with a higher cutoff and finer grids (9 centres), and by under 1% when relaxed further (10). In the first two of those tests, weaker couplings changed by up to 11% and 6%. All of those were at the Γ point. For five more centres in smaller cells of InGaZnO₄, In₂O₃ and ZnO, three of them at a mean-value point, the higher cutoff and finer grids changed none by over 4%. In narrower gaps the spin reaches further, and the errors are larger: for Se⁺ in Si, in PBEsol, 512 sites on a mesh changed the nearest Si's coupling by about 20%, and a weaker one by over a factor of two. Each PAW file was tested on a few small radicals or free ions, against all-electron X2C in PySCF in the same functional, with the coupling's operator by our own code. Each isotope below has VASP's error in a for the worst test with s-like spin, and for the worst with pure p or d spin, whose a comes from polarisation alone, where there was such a test. Those errors are percentages of the all-electron HSE06 value, and a positive one lies on the side away from zero. With p or d spin, much of r²SCAN's and PBEsol's difference from HSE06 in a is this error in the core's treatment, so b and the atoms' spins compare the functionals more fairly. The field gradients weren't tested in that way. Quadrupole couplings of B, Zn, Ga, Ge and In may be somewhat off. Searching 61 defects again, with three times the random moves, found a lower state at 7 of their 183 stable charges (4%).", "definitions": "Couplings are for H = S·A·I, with the state's whole spin S, and include the sign of the isotope's magnetic moment. The isotropic part a is the contact term. The axial part b is half of the dipolar principal value of largest size, so an axial tensor has a + 2b along its axis and a − b across it. At g = 2, 28.0 MHz splits a line by 1 mT. Vzz is the electric field gradient's principal value of largest size, and η is |Vxx − Vyy|/|Vzz|. In the methods other than HSE06, b and Vzz are from the principal values whose axes lie nearest to HSE06's. An atom's spin is the net spin, in electrons, of all the space that is nearer to it than to any other atom, so a vacancy's is shared among its neighbours. The parts by angular momentum are those within its PAW sphere, which misses much of a diffuse orbital and can take in some of a neighbour's. Places are in Å from the defect's middle. They and the axes are in the Cartesian frame of the primitive cell below. A small v is a vacancy.", "notes": ["The quadrupole coupling of Al may be somewhat too small, through its PAW file."], "structure_in_HSE06": {"in_words": "One Ca lies on a 4-fold site of Al, with 5 N at 2.17 to 2.86 Å. One H lies between the sites, with 1 N at 1.03 Å. Those two atoms are 3.25 Å apart.", "atoms_as_element_x_y_z_spin": ["Ca -1.37 -0.75 0.46 0.05", "H 1.37 0.75 -0.46 0.00", "N 0.52 0.27 -0.15 0.00", "Al 1.83 -0.90 0.65 0.00", "Al 0.19 2.00 0.65 0.00", "Al 0.20 0.08 -2.07 0.00", "N 3.31 0.06 0.00 0.01", "N 1.75 2.79 0.01 0.00", "N -1.38 -2.86 -0.06 0.01", "N -1.39 -0.82 2.69 0.01", "N -3.28 0.26 -0.13 0.76", "Al 3.30 1.87 0.61 0.00", "Al 3.30 0.05 -1.92 0.00", "Al 1.73 2.78 -1.91 0.00", "N 1.74 -0.85 -2.52 0.00", "N 0.17 1.89 -2.52 0.00"]}, "spin_on_all_atoms_by_element": {"HSE06": {"Al": 0.0, "Ca": 0.05, "H": 0.0, "N": 0.95}, "DD-PBE0": {"Al": 0.0, "Ca": 0.05, "H": 0.0, "N": 0.95}, "r²SCAN": {"Al": 0.0, "Ca": 0.05, "H": 0.0, "N": 0.95}, "PBEsol": {"Al": 0.02, "Ca": 0.05, "H": 0.0, "N": 0.94}, "PBEsol on the mesh": {"Al": 0.02, "Ca": 0.05, "H": 0.0, "N": 0.94}}, "isotopes": {"⁴³Ca": {"I": "7/2", "γ/2π_MHz/T": -2.869, "Q_barn": -0.0408, "natural_abundance_percent": 0.135, "tests_on_radicals": {"with s-like spin": {"all_electron_a_in_HSE06_MHz": -299, "VASP's_error_percent": {"HSE06": 2, "r²SCAN": 3, "PBEsol": 3}}, "VASP's_error_in_b_in_HSE06_percent": -3}}, "¹H": {"I": "1/2", "γ/2π_MHz/T": 42.577, "natural_abundance_percent": 99.9885, "tests_on_radicals": {"with s-like spin": {"all_electron_a_in_HSE06_MHz": 1440, "VASP's_error_percent": {"HSE06": 0, "r²SCAN": 1, "PBEsol": 0}}}}, "¹⁴N": {"I": "1", "γ/2π_MHz/T": 3.078, "Q_barn": 0.02044, "natural_abundance_percent": 99.632, "tests_on_radicals": {"with s-like spin": {"all_electron_a_in_HSE06_MHz": 127, "VASP's_error_percent": {"HSE06": 2, "r²SCAN": 13, "PBEsol": 5}}, "with pure p spin": {"all_electron_a_in_HSE06_MHz": 26.2, "VASP's_error_percent": {"HSE06": 6, "r²SCAN": 67, "PBEsol": 22}}, "VASP's_error_in_b_in_HSE06_percent": 3}}, "²⁷Al": {"I": "5/2", "γ/2π_MHz/T": 11.103, "Q_barn": 0.1466, "natural_abundance_percent": 100.0, "tests_on_radicals": {"with s-like spin": {"all_electron_a_in_HSE06_MHz": 640, "VASP's_error_percent": {"HSE06": -1, "r²SCAN": -5, "PBEsol": 0}}, "with pure p spin": {"all_electron_a_in_HSE06_MHz": -118, "VASP's_error_percent": {"HSE06": 4, "r²SCAN": 11, "PBEsol": -4}}, "VASP's_error_in_b_in_HSE06_percent": 0}}}, "about_the_shells": "No symmetry was imposed on the runs. The approximate point group has those of the crystal's operations that keep the nearby atoms within 0.07 Å (0.2 Å in a flexible network, if its bonds match), and the main spins and their couplings within 15%, in HSE06 or on a mesh if one was run. Spins and tensors are averaged over it, since the supercell and its k-point often have less symmetry than the defect. Where they split like nuclei by more than that, the group found is too low. A shell is the nuclei of one element that lie about as far from the defect's middle and whose principal values match within about 5% of the largest, by symmetry or by chance. Its values are their mean, and its place, neighbours and axis are those of one of them. Only the defect's own atoms, those with the most spin and the most strongly coupled are given, and none that lies nearly as close to the defect's image in the next cell. The values are for one frozen structure, whose spin can be gathered on fewer atoms than ESR finds. A real centre that hops or tunnels between like distortions shows their average, and one on another of the host's sites may differ.", "approximate_point_group": "C1", "shells": [{"nucleus": "⁴³Ca", "count": 1, "role": "the defect's own", "place_Å": "-1.37 -0.75 0.46", "from_the_nearest_atom_with_the_most_spin_Å": 2.24, "neighbours": "5 N at 2.17 to 2.86 Å", "spin_on_each_atom": {"HSE06": 0.049, "DD-PBE0": 0.049, "r²SCAN": 0.048, "PBEsol": 0.047, "PBEsol on the mesh": 0.046}, "spin_in_its_sphere_in_HSE06": {"s": 0.009, "p": 0.011, "d": 0.033}, "isotropic_a_MHz": {"HSE06": -23.8, "DD-PBE0": -23.4, "r²SCAN": -15.1, "PBEsol": 3.03, "PBEsol on the mesh": 2.38}, "axial_b_MHz": {"HSE06": -6.85, "DD-PBE0": -6.87, "r²SCAN": -6.82, "PBEsol": -6.64, "PBEsol on the mesh": -6.83}, "principal_values_in_HSE06_MHz": [-37.5, -17.0, -16.9], "axis_of_b_in_HSE06": "0.83 -0.50 0.25", "quadrupole_coupling_eQVzz/h_MHz": {"HSE06": -3.76, "DD-PBE0": -3.76, "r²SCAN": -3.38, "PBEsol": -2.84, "PBEsol on the mesh": -2.87}, "η_in_HSE06": 0.29}, {"nucleus": "¹H", "count": 1, "role": "the defect's own", "place_Å": "1.37 0.75 -0.46", "from_the_nearest_atom_with_the_most_spin_Å": 4.69, "neighbours": "1 N at 1.03 Å", "spin_on_each_atom": {"HSE06": 0.0, "DD-PBE0": 0.0, "r²SCAN": 0.001, "PBEsol": 0.001, "PBEsol on the mesh": 0.0}, "isotropic_a_MHz": {"HSE06": 0.68, "DD-PBE0": 0.69, "r²SCAN": 0.6, "PBEsol": 0.43, "PBEsol on the mesh": -0.06}, "axial_b_MHz": {"HSE06": 0.92, "DD-PBE0": 0.92, "r²SCAN": 0.91, "PBEsol": 0.79, "PBEsol on the mesh": 0.8}, "principal_values_in_HSE06_MHz": [2.51, -0.35, -0.14], "axis_of_b_in_HSE06": "0.99 0.11 -0.06"}, {"nucleus": "¹⁴N", "count": 1, "role": "the one with the most spin in HSE06", "place_Å": "-3.28 0.26 -0.13", "neighbours": "3 Al at 1.90 to 1.94 Å and 1 Ca at 2.24 Å", "spin_on_each_atom": {"HSE06": 0.759, "DD-PBE0": 0.756, "r²SCAN": 0.698, "PBEsol": 0.534, "PBEsol on the mesh": 0.537}, "spin_in_its_sphere_in_HSE06": {"s": 0.018, "p": 0.495}, "isotropic_a_MHz": {"HSE06": 22.8, "DD-PBE0": 22.3, "r²SCAN": 42.1, "PBEsol": 14.5, "PBEsol on the mesh": 14.4}, "core's_part_of_a_in_HSE06_MHz": -35.5, "axial_b_MHz": {"HSE06": 35.8, "DD-PBE0": 35.7, "r²SCAN": 33.7, "PBEsol": 24.9, "PBEsol on the mesh": 25.0}, "principal_values_in_HSE06_MHz": [94.4, -13.0, -12.9], "axis_of_b_in_HSE06": "0.83 -0.46 0.32", "quadrupole_coupling_eQVzz/h_MHz": {"HSE06": 5.27, "DD-PBE0": 5.25, "r²SCAN": 4.76, "PBEsol": 3.32, "PBEsol on the mesh": 3.34}, "η_in_HSE06": 0.02}, {"nucleus": "²⁷Al", "count": 1, "place_Å": "-4.60 -0.88 0.63", "from_the_nearest_atom_with_the_most_spin_Å": 1.9, "neighbours": "4 N at 1.86 to 1.90 Å", "spin_on_each_atom": {"HSE06": -0.004, "DD-PBE0": -0.004, "r²SCAN": -0.005, "PBEsol": -0.001, "PBEsol on the mesh": -0.001}, "spin_in_its_sphere_in_HSE06": {"s": -0.003, "p": -0.006, "d": 0.003}, "isotropic_a_MHz": {"HSE06": -28.1, "DD-PBE0": -28.0, "r²SCAN": -26.7, "PBEsol": -19.6, "PBEsol on the mesh": -19.7}, "axial_b_MHz": {"HSE06": 0.91, "DD-PBE0": 0.91, "r²SCAN": 0.61, "PBEsol": 0.47, "PBEsol on the mesh": 0.46}, "principal_values_in_HSE06_MHz": [-29.4, -28.6, -26.3], "axis_of_b_in_HSE06": "0.70 0.60 -0.39", "quadrupole_coupling_eQVzz/h_MHz": {"HSE06": 6.53, "DD-PBE0": 6.52, "r²SCAN": 5.84, "PBEsol": 5.07, "PBEsol on the mesh": 5.1}, "η_in_HSE06": 0.51}, {"nucleus": "²⁷Al", "count": 1, "place_Å": "-2.99 1.98 0.64", "from_the_nearest_atom_with_the_most_spin_Å": 1.91, "neighbours": "4 N at 1.85 to 1.91 Å", "spin_on_each_atom": {"HSE06": -0.004, "DD-PBE0": -0.004, "r²SCAN": -0.006, "PBEsol": -0.002, "PBEsol on the mesh": -0.002}, "spin_in_its_sphere_in_HSE06": {"s": -0.003, "p": -0.006, "d": 0.003}, "isotropic_a_MHz": {"HSE06": -28.1, "DD-PBE0": -27.9, "r²SCAN": -26.7, "PBEsol": -19.5, "PBEsol on the mesh": -19.1}, "axial_b_MHz": {"HSE06": 0.9, "DD-PBE0": 0.9, "r²SCAN": 0.59, "PBEsol": 0.45, "PBEsol on the mesh": 0.46}, "principal_values_in_HSE06_MHz": [-29.4, -28.5, -26.2], "axis_of_b_in_HSE06": "0.16 0.91 0.37", "quadrupole_coupling_eQVzz/h_MHz": {"HSE06": 6.48, "DD-PBE0": 6.47, "r²SCAN": 5.76, "PBEsol": 4.94, "PBEsol on the mesh": 4.89}, "η_in_HSE06": 0.72}, {"nucleus": "²⁷Al", "count": 1, "place_Å": "-3.00 0.09 -2.04", "from_the_nearest_atom_with_the_most_spin_Å": 1.94, "neighbours": "4 N at 1.85 to 1.94 Å", "spin_on_each_atom": {"HSE06": -0.001, "DD-PBE0": -0.001, "r²SCAN": -0.003, "PBEsol": 0.001, "PBEsol on the mesh": 0.001}, "spin_in_its_sphere_in_HSE06": {"s": -0.003, "p": -0.005, "d": 0.003}, "isotropic_a_MHz": {"HSE06": -22.1, "DD-PBE0": -22.0, "r²SCAN": -21.8, "PBEsol": -15.5, "PBEsol on the mesh": -15.5}, "axial_b_MHz": {"HSE06": 1.08, "DD-PBE0": 1.07, "r²SCAN": 0.82, "PBEsol": 0.73, "PBEsol on the mesh": 0.74}, "principal_values_in_HSE06_MHz": [-23.6, -22.7, -19.9], "axis_of_b_in_HSE06": "-0.32 0.20 0.92", "quadrupole_coupling_eQVzz/h_MHz": {"HSE06": 9.42, "DD-PBE0": 9.42, "r²SCAN": 8.71, "PBEsol": 7.85, "PBEsol on the mesh": 7.83}, "η_in_HSE06": 0.43}, {"nucleus": "¹⁴N", "count": 1, "place_Å": "-6.07 0.07 -0.01", "from_the_nearest_atom_with_the_most_spin_Å": 2.8, "neighbours": "4 Al at 1.86 to 1.90 Å", "spin_on_each_atom": {"HSE06": 0.058, "DD-PBE0": 0.059, "r²SCAN": 0.065, "PBEsol": 0.066, "PBEsol on the mesh": 0.07}, "spin_in_its_sphere_in_HSE06": {"s": 0.002, "p": 0.044}, "isotropic_a_MHz": {"HSE06": 4.08, "DD-PBE0": 3.98, "r²SCAN": 5.11, "PBEsol": 2.18, "PBEsol on the mesh": 2.38}, "core's_part_of_a_in_HSE06_MHz": -3.18, "axial_b_MHz": {"HSE06": 3.35, "DD-PBE0": 3.38, "r²SCAN": 3.67, "PBEsol": 3.47, "PBEsol on the mesh": 3.69}, "principal_values_in_HSE06_MHz": [10.8, 0.74, 0.73], "axis_of_b_in_HSE06": "1.00 0.06 -0.03", "quadrupole_coupling_eQVzz/h_MHz": {"HSE06": -0.1, "DD-PBE0": -0.1, "r²SCAN": -0.12, "PBEsol": -0.11, "PBEsol on the mesh": -0.12}, "η_in_HSE06": 0.81}, {"nucleus": "¹⁴N", "count": 1, "place_Å": "-4.53 2.79 0.00", "from_the_nearest_atom_with_the_most_spin_Å": 2.82, "neighbours": "4 Al at 1.85 to 1.90 Å", "spin_on_each_atom": {"HSE06": 0.056, "DD-PBE0": 0.056, "r²SCAN": 0.063, "PBEsol": 0.066, "PBEsol on the mesh": 0.062}, "spin_in_its_sphere_in_HSE06": {"s": 0.002, "p": 0.042}, "isotropic_a_MHz": {"HSE06": 3.24, "DD-PBE0": 3.15, "r²SCAN": 4.23, "PBEsol": 1.39, "PBEsol on the mesh": 1.6}, "core's_part_of_a_in_HSE06_MHz": -3.07, "axial_b_MHz": {"HSE06": 3.22, "DD-PBE0": 3.24, "r²SCAN": 3.59, "PBEsol": 3.54, "PBEsol on the mesh": 3.3}, "principal_values_in_HSE06_MHz": [9.69, 0.03, 0.01], "axis_of_b_in_HSE06": "-0.45 0.89 0.03", "quadrupole_coupling_eQVzz/h_MHz": {"HSE06": 0.15, "DD-PBE0": 0.15, "r²SCAN": 0.19, "PBEsol": 0.19, "PBEsol on the mesh": 0.13}, "η_in_HSE06": 0.65}], "agreement_between_methods": {"about": "Each is against HSE06. The overlap is 1 − Σ|s − s′|/Σ(|s| + |s′|) over all atoms, and is 1 where their spins are the same. The counts and the mean are over the shells above that have a principal value of 5 MHz or more in HSE06, and the mean is of the changes' sizes, in the principal value whose axis lies nearest to that of HSE06's largest. DD-PBE0 has nearly HSE06's share of exact exchange in this host, so their agreement is little test.", "DD-PBE0": {"overlap_of_the_atoms'_spins": 1.0, "shells_with_the_same_sign_of_a": "7 of 7", "same_strongest_shell": true, "mean_change_in_the_largest_principal_value_percent": 1}, "r²SCAN": {"overlap_of_the_atoms'_spins": 0.94, "shells_with_the_same_sign_of_a": "7 of 7", "same_strongest_shell": true, "mean_change_in_the_largest_principal_value_percent": 12}, "PBEsol": {"overlap_of_the_atoms'_spins": 0.78, "shells_with_the_same_sign_of_a": "6 of 7", "same_strongest_shell": true, "mean_change_in_the_largest_principal_value_percent": 33}}, "host_crystal": {"space_group": "P6_3mc", "primitive_cell_Å": ["3.1071 0.0000 0.0000", "-1.5536 2.6908 0.0000", "0.0000 0.0000 4.9789"], "supercell_matrix": [[-4, 0, 0], [1, -2, 2], [2, 5, 0]], "nearest_image_Å": 12.4}, "run_times": ["a rough start in PBEsol or PBEsol+U, an HSE06 relaxation, and the couplings in HSE06 and then in the three other methods, and in PBEsol on a mesh, in VASP (161 atoms): 4,703 s on 16 vCPUs (AMD EPYC)."]}